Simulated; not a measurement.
{"formula": "YFeAl", "space_group": "Imma", "property": "magnetic ground state among collinear orders", "method": {"name": "r²SCAN", "program": "dft", "known_error": "On metals of V to Ni other than oxides and halides in our tests, it told rightly whether a magnet has a net moment or is an antiferromagnet in 82 of 96, made strong magnets' net moments 14% too large on average, and gave moments to 13 of 22 that have no magnetic order. Its competing phases and elements may have used any of our builds. Put on one zero, their energies agreed within 0.13 meV per atom in nine of ten, but about one magnetic run in fifty ended in another state."}, "notes": ["The moments are spins alone, and a site's is that within a sphere whose radius is about 0.4 of its atom's shortest bond.", "r²SCAN puts the magnetic metals Cr, Fe and Co too low in energy beside many of their compounds, so one that has been made can seem unstable, most of all where that element is among its competing phases.", "Plain r²SCAN's moments in the antiferromagnetic metals that we tested were about right where the measured ones are large, but 1 to 2 μB too high where those are about 2 μB or less. Plain r²SCAN also gives moments, small or large, to many metals that have no magnetic order."], "caution": "Some of these results are doubtful; see the notes after them.", "structure": {"cell": {"a": 5.379, "b": 5.496, "c": 7.578}, "sites": [["Y", "4e", 0, 0.25, 0.6218], ["Fe", "4c", 0.25, 0.25, 0.25], ["Al", "4a", 0, 0, 0]], "relaxed_in": "r²SCAN", "starting_structure": "a calculated one from the Materials Project"}, "values": {"magnetic_order": "antiferromagnetic", "kind_of_order_is_decided_in_this_method": false, "net_moment_μB_per_formula_unit": 0.0, "site_moments_μB": {"Y": [0.16, -0.16], "Fe": [2.76, -2.76], "Al": [0.04, -0.04, 0.0]}, "list_of_orders": [{"order": "parallel spins", "energy_meV_per_magnetic_atom": 0}, {"order": "the ground state's order (spins opposed in none of the Fe–Fe pairs at 2.69 Å, half at 4.68 Å and all at 5.48 Å)", "energy_meV_per_magnetic_atom": 1.2}, {"order": "spins opposed in none of the Fe–Fe pairs at 2.69 Å, all at 4.68 Å and none at 5.48 Å", "energy_meV_per_magnetic_atom": 12.0}, {"order": "spins opposed in none of the Fe–Fe pairs at 2.69 Å, 3/4 at 4.68 Å and half at 5.48 Å", "energy_meV_per_magnetic_atom": 26}, {"order": "spins opposed in all of the Fe–Fe pairs at 2.69 Å, all at 4.68 Å and none at 5.48 Å", "energy_meV_per_magnetic_atom": 102}]}, "measured": ["Measured on YFeAl (MgZn2 type, P63/mmc): saturation moment per atom 0.033 μB."], "ground_state": {"method": "r²SCAN", "program": "dft", "energy_above_hull_meV_per_atom": 50}, "notes_on_the_results": {"notes": ["By their coarse meshes of k-points, the list's energies can be several meV off.", "Another structure of this formula, one from the Materials Project in space group Amm2, lies 18 meV per atom below the crystal.", "The magnetic order is undecided, since the lowest states are too close to rank with confidence. One of them has a net moment of 2.1 μB per formula unit, and the values are for another. Spins are parallel out to 2.69 Å, and opposed in half of the Fe–Fe pairs at 4.68 Å and in none at 5.38 Å. The spins form alternating (011) layers, 4.4 Å apart.", "This is the lowest state found from 11 collinear starts. The list's distances and energies, per Fe, are from rougher runs with fewer k-points, on the structure relaxed from parallel spins. With the two compared states relaxed and with the full k-points, this state lies 3.8 meV per Fe below parallel spins. The list leaves out further states, from +60 up.", "In its magnetic order, a distortion strains the crystal by up to 0.3%, which is averaged out in the structure that is given."]}}